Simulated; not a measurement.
{"formula": "PtAu2Sn2Ge2", "space_group": "C2/m", "property": "Mössbauer parameters", "of": {"nucleus": "119Sn"}, "method": {"name": "r²SCAN", "program": "dft", "known_error": "In our tests its isomer shifts missed 27 measured ones by 0.12 mm/s on average, and its splittings were typically a quarter off, and too large for tin(II)."}, "notes": ["The parameters are for atoms at rest. Velocities are for the γ ray of 23.87 keV. The splitting has the sign of eQVzz, for the excited level's tabulated quadrupole moment Q of −132 mb (Stone, IAEA, INDC(NDS)-0833, 2021).", "The isomer shift is against CaSnO₃ or SnO₂, from the density at the nucleus by a straight line that is fitted to the measured shifts of 27 sites. How well it ranks similar crystals hasn't been tested.", "Spin–orbit coupling is left out, which can move the gradients at and beside Pt, Au and Sn. In our tests it moved some heavy elements' by next to nothing, and Bi's in Bi₂Se₃ by over half."], "structure": {"cell": {"a": 12.508, "b": 4.14, "c": 6.473, "beta": 120.15}, "sites": [["Pt", "2a", 0, 0, 0], ["Au", "4i", 0.2787, 0, 0.3301], ["Sn", "4i", 0.3662, 0, 0.0158], ["Ge", "4i", 0.0869, 0, 0.4451]], "relaxed_in": "r²SCAN", "starting_structure": "a calculated one from the Alexandria database"}, "values": {"sites": {"Sn": {"isomer_shift_mm_per_s": 2.33, "quadrupole_splitting_mm_per_s": -1.43, "Vzz_1e21_V_per_m2": 16.8, "asymmetry": 0.4, "Vzz_axis": "at 85° to its shortest bond (to Pt)"}}}, "ground_state": {"method": "r²SCAN", "program": "dft", "energy_above_hull_meV_per_atom": 58, "magnetic_order": "none"}, "notes_on_the_results": {"notes": ["By Löwdin's projections, Sn's valence shell holds 1.63 s and 2.44 p electrons, of which the p orbital along the axis of Vzz holds 0.71 electrons, and the two across it 0.87 each on average. These counts move charge from anions to cations, so they compare only between sites with like neighbours, and to about 0.03 electron. In our tests an imbalance of under 0.2 electron followed the gradient poorly. In a few test crystals an s electron was worth about +3.6 mm/s of shift, and a p electron −0.4."]}, "run_times": {"this_property": ["r²SCAN single point with electric field gradients, 2 runs (7 atoms): 14 s (1,296 k-points) and 33 s (3,000 k-points) on 16 vCPUs (AMD EPYC).", "r²SCAN single point (7 atoms, 640 k-points): 12 s on 16 vCPUs (AMD EPYC).", "Together these used 16 vCPU-minutes."]}}